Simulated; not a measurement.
{"formula": "Mg3ZnSe4", "space_group": "P-43m", "property": "point defect", "of": {"defect": "Li on Zn's site"}, "method": {"name": "HSE06 supercell at one k-point, with the atoms held where r²SCAN+rVV10 left them after a search in PBEsol, and corrected for its size", "program": "VASP 6.6.1, with our DFT code for the band gap and the permittivities, and pydefect 0.10.1 for the correction", "known_error": "Only two deep acceptors' levels were checked, which were 0.06 and 0.13 eV deeper than measured; it binds localised holes less deeply than our study in r²SCAN, by up to 2 eV in the widest gaps."}, "notes": ["Charges from +1 to −1 were calculated, in a supercell of 48 atoms whose images lie 10.1 Å apart. There, at one mean-value k-point, away from Γ, VASP relaxed nine defect structures with PBEsol, and then, with r²SCAN+rVV10, the best at each charge that the defect held. A relaxation stops, often at its first step in the second functional, once it is predicted to gain under 4 meV more in the first or 8 meV in the second, and that gain is counted. One that runs out of steps may have up to 50 meV left. The size correction (after Kumagai and Oba) uses a static permittivity of 7.3.", "This Li has no valence electron left to give once the defect's charge is −1, so at +1 the further holes are on the host's atoms. Only the nearest neighbours are listed, so longer bonds may be left out.", "The remaining notes are on the crystal's structure and ground state.", "The gap in r²SCAN+rVV10 is typically 20 to 30% too narrow, by our tests."], "caution": "Some of these results are doubtful; see the notes after them.", "values": {"host_band_gap_eV": 3.25, "stable_charges": null, "transition_levels": [{"charges": "+1/-1", "above_valence_band_eV": null, "below_conduction_band_eV": null}]}, "structure": {"cell": {"a": 5.857}, "sites": [["Mg", "3c", 0, 0.5, 0.5], ["Zn", "1a", 0, 0, 0], ["Se", "4e", 0.2434, 0.2434, 0.2434]], "relaxed_in": "r²SCAN+rVV10", "starting_structure": "a calculated one from the Alexandria database"}, "ground_state": {"method": "r²SCAN+rVV10", "program": "our DFT code", "energy_above_hull_meV_per_atom": 31, "magnetic_order": "none"}, "notes_on_the_results": {"notes": ["VASP then ran HSE06 on three of the defect's structures and on the perfect cell, with the atoms held. Those are the states that were stable in r²SCAN or might become so, and the hybrid hasn't tested any other charge. The valence-band top is the perfect cell's highest level, moved by r²SCAN's step from its k-point to the true top, and the gap of 3.2 eV is HSE06's by our DFT code.", "As the Fermi level rises through the gap, the defect's charge seems to go from +1 to −1. (+1/−1) isn't settled: at a charge of 0, the study in r²SCAN, with self-interaction taken out, traps its hole, and the hybrid binds it less than that study does, and by under 0.6 eV if at all, on a structure from that study. Whatever that state's energy, the charges +1 and −1 cross 0.37 eV above the valence-band top and 2.88 eV below the conduction-band bottom, so the acceptor level is at least that deep. The charge of +1 may not be stable at all, since the state at a charge of 0 may lie lower.", "Counting from the valence-band top, the study from r²SCAN+rVV10's energies, in the same gap, has (0/−1) at 0.81 eV. That study's energy at a charge of 0 isn't plain r²SCAN's, whose self-interaction tends to spread a carrier. The trapped hole's energy is taken from its orbital, as calculated in the same structure without that carrier.", "At a charge of −1, it has 4 Se at 2.51 to 2.55 Å, where Zn had 4 Se at 2.47 Å. At a charge of +1, it has 4 Se at 2.43 to 2.59 Å, where Zn had 4 Se at 2.47 Å, and lies 0.6 Å off the site, and 2 Se atoms have moved 0.8 Å off their sites, and two Se have formed a bond of 2.44 Å.", "With self-interaction taken out, the study in r²SCAN traps a hole 0.81 eV from the valence-band top, at a charge of 0. Methods can differ by half an eV or more on such a carrier, even on one structure.", "These further numbers aren't settled. A state at a charge of 0 isn't counted, since a carrier is bound less than in r²SCAN with its self-interaction taken out. If it is counted, then by HSE06's own states, at +1, 0 and −1, the metastable (0/−1) lies 0.35 eV above the valence-band top.", "No starting structure put a second hole into the first one's distortion, so a state with two may lie lower than any here, which would deepen its level or add one.", "HSE06 often makes so wide a gap too narrow, by a few tenths of an eV or, in the widest, by over 2 eV, so levels may lie further from one edge or both than is given, and one just inside the true gap may be missed."]}, "run_times": {"this_property": ["Our DFT code, r²SCAN single point, 2 runs (8 atoms): 7 s (54 k-points) and 27 s (256 k-points) on 4 vCPUs.", "Our DFT code, r²SCAN single point with band energies, 3 runs (8 atoms): from 4 s (54 k-points, bands at 2 k-points) to 9 s (54 k-points, bands at 19 k-points) on 4 vCPUs, summing to 21 s.", "Our DFT code, HSE06 single point (8 atoms, 54 k-points): 9 s on 16 vCPUs (AMD EPYC).", "Our DFT code, r²SCAN DFPT Γ-point phonons, permittivity and Born charges with their ground state (8 atoms, 5×5×5 k-mesh, further k-points of its own for the field's response): 71 s on 4 vCPUs (Intel Xeon 6975P-C).", "pydefect, finite-size charge corrections, 16 runs: 2 to 3 s each on 4 vCPUs (AMD EPYC), summing to 38 s.", "Its runs, timed or not, include those on the perfect crystal, and the semilocal search for the defect's structures."]}}